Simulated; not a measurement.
{"formula": "CsZnPO4", "space_group": "P2_1/c", "property": "effective masses", "method": {"name": "r²SCAN without spin–orbit coupling or phonons, as the bare bands' conductivity masses, averaged over each edge's carriers at 300 K", "program": "The DFT code and BoltzTraP2 26.3.1", "known_error": "We have no test on bands as narrow as its holes', whose masses depend strongly on the functional, and whose real carriers often hop as small polarons, while in our tests the electrons' masses of 12 semiconductors were 8% off HSE06's."}, "notes": ["A carrier's mass is the harmonic mean over directions.", "The distance to the next band is the least at one k-point, among the states within 0.1 eV of the edge.", "A density-of-states mass gives the effective density of states at 300 K, and can lie under the conductivity mass where a band isn't parabolic.", "Values are capped at 50 mₑ. A heavier mass is only rough, and the interpolation's noise can make it far too light.", "The remaining notes are on the crystal's structure and ground state.", "The gap in r²SCAN is typically 20 to 30% too narrow, by our tests."], "caution": "Some of these results are doubtful; see the notes after them.", "structure": {"cell": {"a": 9.223, "b": 5.448, "c": 18.541, "beta": 90.27}, "sites": [["Cs", "4e", 0.1894, 0.2125, 0.2509], ["Cs", "4e", 0.2909, 0.2435, 0.4966], ["Zn", "4e", 0.0851, 0.7493, 0.5878], ["Zn", "4e", 0.4118, 0.7105, 0.3331], ["P", "4e", 0.0825, 0.749, 0.9037], ["P", "4e", 0.4077, 0.7127, 0.1551], ["O", "4e", 0.0156, 0.0501, 0.631], ["O", "4e", 0.0398, 0.5009, 0.3704], ["O", "4e", 0.0593, 0.7481, 0.485], ["O", "4e", 0.242, 0.6914, 0.8872], ["O", "4e", 0.2899, 0.6921, 0.6029], ["O", "4e", 0.3516, 0.7325, 0.2329], ["O", "4e", 0.441, 0.0578, 0.6363], ["O", "4e", 0.4544, 0.1308, 0.8553]], "relaxed_in": "r²SCAN", "starting_structure": "a calculated one from the Materials Project"}, "values": {"electron_mass_mₑ": 0.47, "electron_masses_by_direction_mₑ": {"at 5° from the normal to the bc plane": 0.45, "along b": 0.46, "at 5° from c": 0.51}, "electron_density_of_states_mass_mₑ": 0.46, "effective_density_of_conduction_states_at_300_K_per_cm3": 7.9e+18, "conduction_bottom_at": "Γ", "distance_to_the_next_conduction_band_eV": 0.32, "hole_mass_mₑ": 25, "hole_masses_by_direction_mₑ": {"along b": 12, "at 12° from the normal to the bc plane": 38, "at 12° from c": "over 50"}, "hole_density_of_states_mass_mₑ": 17, "effective_density_of_valence_states_at_300_K_per_cm3": 1.8e+21, "valence_top_at": "Γ", "distance_to_the_next_valence_band_eV": 0.0}, "ground_state": {"method": "r²SCAN", "program": "dft", "energy_above_hull_meV_per_atom": 0, "magnetic_order": "none"}, "notes_on_the_results": {"notes": ["Holes, whose edge lies at Γ: 12.0 mₑ along b, 37.5 at 12° from the normal to the bc plane and 86 at 12° from c, with a harmonic mean of 24.6. Their density-of-states mass, with all bands and valleys, is 17.3 mₑ. At the edge's own wavevector, the next band lies 0.01 eV lower. Among the states within 0.1 eV of the edge, that vertical distance falls to zero.", "A check of the slopes at some points suggests that the interpolation makes the holes about 11% too heavy."]}, "run_times": {"this_property": ["r²SCAN single point with band energies, 7 runs (56 atoms, 12 k-points): from 12 s (bands at 1 k-point) to 7.0 min (bands at 320 k-points) on 16 vCPUs (Intel Xeon), summing to 16 min.", "BoltzTraP2, band interpolation and Boltzmann transport (56 atoms, 22 bands, 280 irreducible k-points): 17 s on 4 vCPUs (AMD EPYC).", "Together these used 4.4 vCPU-hours."]}}